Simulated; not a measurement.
{"formula": "C10H10AgN3O5", "space_group": "P-1", "property": "band gap", "method": {"name": "HSE06, without phonons or spin–orbit coupling, but for the values that name the coupling", "program": "dft", "known_error": ""}, "notes": ["HSE06's band edges were sought on its k-mesh, at points where the ground state's bands lie at or near their edges, and where its own levels pointed to a narrower gap. So a place that symmetry doesn't fix is usually taken from those bands, and is only rough.", "Coordinates of k are in the reciprocal axes of the conventional cell."], "values": {"band_gap_eV": 3.92, "gap_type": "indirect", "valence_top_at": "zone-boundary point k = (0, 0, 0.5)", "conduction_bottom_at": "zone-boundary point k = (0, 0.5, 0.5)", "least_direct_gap_eV": 4.03, "least_direct_gap_at": "near k = (−0.07, 0.3, 0.45)", "band_gap_with_spin_orbit_eV": 3.9}, "structure": {"cell": {"a": 8.049, "b": 8.308, "c": 10.4, "alpha": 70.72, "beta": 75.84, "gamma": 59.77}, "sites": [["Ag", "2i", 0.1179, 0.4202, 0.2988], ["C", "2i", 0.0177, 0.7463, 0.0314], ["C", "2i", 0.0859, 0.1303, 0.0802], ["C", "2i", 0.1936, 0.3854, 0.889], ["C", "2i", 0.204, 0.0257, 0.487], ["C", "2i", 0.2485, 0.136, 0.0967], ["C", "2i", 0.2572, 0.8715, 0.6023], ["C", "2i", 0.2737, 0.2023, 0.5776], ["C", "2i", 0.3052, 0.2649, 0.9987], ["C", "2i", 0.3184, 0.8885, 0.7094], ["C", "2i", 0.3252, 0.0562, 0.6963], ["O", "2i", 0.2122, 0.6323, 0.3979], ["O", "2i", 0.2499, 0.709, 0.6153], ["O", "2i", 0.3788, 0.5638, 0.208], ["O", "2i", 0.4343, 0.7231, 0.3071], ["O", "2i", 0.4614, 0.2729, 0.0136], ["N", "2i", 0.036, 0.3795, 0.875], ["N", "2i", 0.214, 0.1864, 0.475], ["N", "2i", 0.3439, 0.6407, 0.3044], ["H", "2i", 0.0382, 0.0308, 0.154], ["H", "2i", 0.1465, 0.7446, 0.0476], ["H", "2i", 0.1543, 0.0183, 0.4023], ["H", "2i", 0.2326, 0.4882, 0.811], ["H", "2i", 0.2294, 0.7002, 0.528], ["H", "2i", 0.2818, 0.3336, 0.5626], ["H", "2i", 0.3333, 0.0395, 0.182], ["H", "2i", 0.3631, 0.7702, 0.7994], ["H", "2i", 0.3712, 0.0742, 0.7777], ["H", "2i", 0.5031, 0.3467, 0.9277]], "relaxed_in": "r²SCAN+rVV10", "starting_structure": "a measured one from the Crystallography Open Database"}, "ground_state": {"method": "r²SCAN+rVV10", "program": "dft", "energy_above_hull_meV_per_atom": 372, "band_gap_eV": 2.88, "magnetic_order": "none"}, "notes_on_the_results": {"notes": ["The gap with spin–orbit coupling is HSE06's, less the 0.02 eV that the coupling takes from the gap in r²SCAN on this structure."]}, "run_times": {"this_property": ["HSE06 single point with band energies (58 atoms, 18 k-points, bands at 7 k-points): 52 s on 32 vCPUs (Intel Xeon).", "r²SCAN single point, 2 runs (58 atoms): 12 s (18 k-points) and 57 s (80 k-points) on 16 vCPUs (Intel Xeon).", "r²SCAN single point with band energies, 3 runs (58 atoms, 18 k-points): from 19 s (bands at 15 k-points) to 57 s (bands at 96 k-points) on 16 vCPUs (Intel Xeon), summing to 96 s.", "r²SCAN+SOC single point with band energies (58 atoms, 18 k-points, with a search for the band edges over many further k-points): 50 s on 16 vCPUs (Intel Xeon).", "Together these used 85 vCPU-minutes.", "Of these, the runs added for a study of the band edges with spin–orbit coupling (methods run: r²SCAN, r²SCAN+SOC) used 57 vCPU-minutes.", "A calculation may also rest on runs that weren't added for it."]}}